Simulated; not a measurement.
{"material": "amorphous SiO₂/largely crystalline HfO₂ with an oxide layer of 50% Be and 50% Sn", "family": "dipole layers between amorphous silica and largely crystalline hafnia", "design": {"dopant": "Sn", "codopant": "Be", "share": 50}, "added_cations_1e14_per_cm2": {"Be": 3.63, "Sn": 3.63}, "method": "Learned potentials made this structure. NEP89 quenched the two films, and PET-MAD relaxed them, and then, with every mass set to 25 u, melted the middle of the stack at 5000 K, held it at 3200 K for 4.5 ps, cooled it to 1400 K in 9 ps and then to 100 K, and relaxed it. r²SCAN at 500 eV (PAW, Γ point, dipole correction) then relaxed it for up to 12 steps, towards 0.12 eV/Å. Atoms tagged 0 stayed where the potentials put them, and those tagged 2 moved as one body. The undoped stacks' and crystalline oxides' values were calculated beforehand in the DFT code, with the same PAW files. A threshold shift is the vacuum step of a blank, which is the same stack with a layer of HfO₂, less this stack's.", "check_against_measurements": "This method missed its check: for six elements, differences between mean shifts were 0.32 V off, where 0.25 was allowed and predicting no change gives 0.44. That supports a large change's direction, and not its size. The other quantities are unchecked. No measured shift was compared for Be. No measured shift was compared for Sn.", "limits": "There is no silicon channel, gate metal or fixed charge, and the layer was put at the interface by hand. The potentials have no explicit long-range electrostatics. PET-MAD's energies favour large dipoles more than r²SCAN's do, so it probably exaggerates differences between layers. The slab's free faces can set its gap. The melt's height is fixed by an assumed volume for each oxide, which the added thickness mostly repeats.", "note": "This is one small glass. Its step scatters from glass to glass by 0.6 to 1.2 V, depending on the layer, so only the mean of many is a prediction. A state's shares are as the DFT code divides it among the atoms, and another division would give other shares.", "zero_of_the_shifts": "The blank only adds HfO₂ to HfO₂, which should shift nothing, yet its vacuum step lies 0.26 ± 0.05 V from that of the stack with no layer, for an unknown cause. So the zero of these shifts is unsure by about that much, and those from the blank were mostly more negative than the measured ones.", "threshold_shift_of_all_cells_V": {"mean": -0.002, "standard_error": 0.074, "cells": 120, "mean_from_the_stack_with_no_layer": 0.257}, "r2SCAN": {"vacuum_step_hafnia_less_silica_eV": -2.948, "slab_gap_eV": 2.546, "highest_filled_state_shares": {"O": 0.95, "Si": 0.03, "Hf": 0.0, "Be": 0.02, "Sn": 0.0}, "lowest_empty_state_shares": {"O": 0.56, "Si": 0.03, "Hf": 0.1, "Be": 0.01, "Sn": 0.31}, "threshold_shift_V": 1.403, "largest_force_left_eV_per_angstrom": 0.11, "dopants": {"Be": {"effective_coordination_number": 3.25, "oxygen_bond_angstrom": 1.579, "share_of_its_oxygens_on_Si": 0.67, "share_of_its_oxygens_on_Hf": 0.25}, "Sn": {"effective_coordination_number": 4.91, "oxygen_bond_angstrom": 2.045, "share_of_its_oxygens_on_Si": 0.47, "share_of_its_oxygens_on_Hf": 0.58}}, "Si_O_Si_bridges": 37, "oxygens_on_one_Si": 22, "O_O_bonds": 0}, "structure_from_the_learned_potentials": {"cell_angstrom": [10.5, 10.5, 29.0], "elements": "O Si Si Si O O O Si O O O O O O O Si O O Si Si O O Si O O Si O O Si O Si O Si O Si O O O Si O O O O O Si Si O O O Si O O O O Si O O Si O O O O O Si O Si O Si Si Si O O O O O Hf O Hf O O Hf Hf Hf Hf Hf O O O Hf O O O O Hf O Hf O O O O O O O O O O O O O Hf O Hf Hf O Hf Hf O O O O Hf Hf O O O Hf O O Hf O Hf Hf Hf O O O Hf O O O O Hf O O O O O O Be O O Sn O O Be O O O Sn Be Be Sn O Sn", "tags": "11101010011010101100010010001110100001111110111101101010100001010011101011112111111121212122222122121222122212212221111121112221112222112212212111111111111111111111", "positions_angstrom": [[5.95, 8.115, 11.455], [7.237, 8.585, 10.618], [1.837, 8.136, 11.834], [6.634, 8.382, 7.679], [5.953, 2.854, 10.656], [3.826, 2.789, 8.994], [2.286, 9.687, 12.105], [9.465, 2.589, 8.447], [0.504, 2.255, 7.983], [9.04, 7.169, 15.23], [0.544, 8.166, 10.829], [0.215, 10.23, 7.941], [5.174, 5.546, 16.2], [9.564, 5.928, 6.26], [0.12, 4.839, 17.754], [0.152, 10.073, 6.305], [9.091, 1.161, 12.847], [8.32, 3.572, 13.354], [8.408, 1.641, 6.01], [4.251, 2.934, 7.455], [5.741, 6.997, 7.681], [4.63, 0.589, 11.702], [5.97, 5.375, 7.602], [7.142, 5.053, 6.538], [6.325, 4.926, 14.222], [5.689, 0.572, 6.272], [8.088, 7.968, 7.136], [10.138, 7.206, 8.57], [8.329, 10.296, 12.926], [0.116, 3.013, 11.962], [5.839, 4.464, 10.455], [8.391, 1.663, 7.645], [3.232, 3.65, 10.224], [6.766, 9.087, 9.121], [2.854, 0.858, 6.318], [1.548, 0.157, 5.646], [4.211, 0.313, 5.602], [1.181, 1.05, 10.156], [9.993, 7.115, 10.193], [6.732, 2.664, 15.445], [4.224, 4.951, 10.311], [7.853, 9.825, 11.473], [1.7, 4.083, 10.165], [4.683, 4.481, 7.155], [9.465, 8.739, 15.176], [3.498, 10.494, 12.759], [6.68, 4.18, 18.07], [9.31, 2.298, 9.998], [3.076, 2.492, 6.393], [9.271, 1.201, 18.637], [10.322, 5.652, 10.944], [6.43, 4.784, 9.038], [8.435, 7.477, 10.499], [9.149, 4.119, 8.051], [6.874, 3.414, 13.95], [2.651, 0.53, 7.928], [3.081, 7.393, 11.067], [9.586, 7.378, 7.037], [9.504, 0.503, 5.612], [8.792, 3.213, 5.611], [6.974, 1.133, 5.422], [3.569, 2.906, 11.658], [6.045, 9.573, 6.766], [5.041, 2.136, 11.79], [5.433, 1.809, 7.309], [8.686, 4.574, 6.557], [9.348, 9.262, 13.674], [5.747, 9.282, 14.443], [0.758, 4.442, 11.454], [1.196, 0.878, 8.562], [4.393, 9.38, 13.581], [10.424, 8.464, 6.139], [8.58, 5.106, 19.413], [7.016, 7.057, 17.617], [2.142, 2.049, 19.664], [7.066, 6.27, 15.615], [10.157, 1.358, 21.763], [3.288, 3.782, 19.501], [5.031, 7.424, 19.934], [9.943, 7.458, 18.008], [0.216, 6.197, 16.197], [10.444, 6.021, 19.476], [8.207, 8.626, 18.262], [6.539, 6.022, 19.342], [6.657, 5.137, 23.152], [1.863, 5.247, 19.657], [4.908, 9.089, 23.516], [4.934, 2.696, 19.983], [4.909, 7.721, 22.046], [6.227, 5.399, 11.678], [3.153, 3.887, 21.566], [6.657, 6.605, 21.757], [10.16, 3.886, 21.569], [10.157, 5.136, 23.155], [3.155, 1.357, 21.76], [1.101, 8.824, 17.834], [4.904, 3.84, 23.516], [1.41, 9.086, 23.518], [4.51, 5.291, 18.965], [10.156, 6.605, 21.761], [1.785, 4.657, 12.748], [1.409, 3.839, 23.528], [1.406, 1.028, 23.578], [8.407, 1.032, 23.577], [9.798, 10.156, 18.59], [8.403, 6.284, 23.575], [6.664, 3.884, 21.568], [4.908, 1.03, 23.57], [4.029, 3.714, 14.905], [4.908, 2.471, 22.045], [6.664, 9.134, 21.563], [3.005, 0.088, 19.791], [1.406, 7.72, 22.043], [1.406, 6.282, 23.576], [8.408, 7.723, 22.044], [1.561, 2.188, 17.376], [8.448, 9.541, 16.197], [5.477, 9.923, 15.897], [6.347, 7.793, 14.537], [1.227, 7.682, 19.913], [10.157, 10.383, 23.149], [3.145, 6.906, 19.172], [10.377, 2.395, 18.501], [8.444, 1.798, 17.299], [3.159, 6.606, 21.761], [6.659, 10.386, 23.148], [10.159, 9.135, 21.562], [1.934, 6.988, 17.439], [6.264, 1.288, 19.347], [8.13, 7.575, 19.93], [1.406, 2.473, 22.052], [8.409, 2.475, 22.05], [3.156, 10.382, 23.148], [8.412, 3.84, 23.527], [4.864, 0.068, 19.89], [8.681, 4.994, 16.098], [3.156, 5.135, 23.152], [6.661, 1.357, 21.758], [1.196, 2.534, 15.502], [4.909, 6.282, 23.578], [8.41, 9.089, 23.519], [6.957, 0.664, 16.229], [3.156, 9.134, 21.561], [3.274, 3.244, 17.525], [5.807, 2.492, 13.143], [8.28, 1.688, 19.847], [1.509, 5.462, 15.051], [3.877, 6.068, 13.627], [9.256, 2.63, 12.699], [2.955, 1.219, 13.68], [7.066, 10.269, 18.221], [8.71, 3.894, 17.736], [6.985, 10.367, 13.976], [0.446, 8.653, 15.89], [0.044, 1.866, 10.75], [1.871, 0.29, 17.764], [5.601, 1.721, 17.475], [3.0, 8.9, 18.717], [2.366, 3.099, 14.007], [4.685, 5.177, 14.633], [2.162, 6.079, 13.72], [5.176, 3.573, 16.697], [1.502, 7.35, 13.181], [4.693, 6.697, 11.926]]}, "structure_after_r2SCAN": {"cell_angstrom": [10.5, 10.5, 29.0], "elements": "O Si Si Si O O O Si O O O O O O O Si O O Si Si O O Si O O Si O O Si O Si O Si O Si O O O Si O O O O O Si Si O O O Si O O O O Si O O Si O O O O O Si O Si O Si Si Si O O O O O Hf O Hf O O Hf Hf Hf Hf Hf O O O Hf O O O O Hf O Hf O O O O O O O O O O O O O Hf O Hf Hf O Hf Hf O O O O Hf Hf O O O Hf O O Hf O Hf Hf Hf O O O Hf O O O O Hf O O O O O O Be O O Sn O O Be O O O Sn Be Be Sn O Sn", "tags": "11101010011010101100010010001110100001111110111101101010100001010011101011112111111121212122222122121222122212212221111121112221112222112212212111111111111111111111", "positions_angstrom": [[5.922, 8.116, 11.449], [7.216, 8.599, 10.621], [1.808, 8.191, 11.834], [6.634, 8.382, 7.679], [5.947, 2.871, 10.659], [3.826, 2.789, 8.994], [2.275, 9.738, 12.103], [9.465, 2.589, 8.447], [0.504, 2.255, 7.983], [9.042, 7.351, 15.316], [0.521, 8.219, 10.828], [0.215, 10.23, 7.941], [5.152, 5.691, 16.212], [9.564, 5.928, 6.26], [0.107, 5.051, 17.817], [0.152, 10.073, 6.305], [8.983, 1.267, 12.801], [8.307, 3.682, 13.362], [8.408, 1.641, 6.01], [4.251, 2.934, 7.455], [5.741, 6.997, 7.681], [4.625, 0.645, 11.756], [5.97, 5.375, 7.602], [7.142, 5.053, 6.538], [6.318, 5.06, 14.248], [5.689, 0.572, 6.272], [8.088, 7.968, 7.136], [10.138, 7.206, 8.57], [8.254, 10.393, 12.918], [0.108, 3.064, 11.97], [5.832, 4.479, 10.45], [8.391, 1.663, 7.645], [3.227, 3.668, 10.206], [6.766, 9.087, 9.121], [2.854, 0.858, 6.318], [1.548, 0.157, 5.646], [4.211, 0.313, 5.602], [1.183, 1.071, 10.16], [9.984, 7.155, 10.191], [6.695, 2.808, 15.45], [4.215, 4.978, 10.292], [7.784, 9.846, 11.496], [1.699, 4.114, 10.188], [4.683, 4.481, 7.155], [9.438, 8.928, 15.213], [3.466, 10.554, 12.779], [6.636, 4.343, 18.137], [9.313, 2.322, 10.005], [3.076, 2.492, 6.393], [9.184, 1.4, 18.659], [10.328, 5.703, 10.957], [6.43, 4.784, 9.038], [8.429, 7.508, 10.523], [9.149, 4.119, 8.051], [6.854, 3.545, 13.946], [2.651, 0.53, 7.928], [3.04, 7.423, 11.071], [9.586, 7.378, 7.037], [9.504, 0.503, 5.612], [8.792, 3.213, 5.611], [6.974, 1.133, 5.422], [3.56, 2.957, 11.663], [6.045, 9.573, 6.766], [5.032, 2.192, 11.808], [5.433, 1.809, 7.309], [8.686, 4.574, 6.557], [9.29, 9.403, 13.703], [5.707, 9.404, 14.485], [0.756, 4.491, 11.468], [1.196, 0.878, 8.562], [4.345, 9.465, 13.643], [10.424, 8.464, 6.139], [8.533, 5.345, 19.44], [6.979, 7.228, 17.642], [2.044, 2.374, 19.742], [7.06, 6.411, 15.64], [10.111, 1.647, 21.787], [3.25, 4.066, 19.525], [5.0, 7.681, 19.963], [9.912, 7.689, 18.042], [0.234, 6.379, 16.241], [10.396, 6.285, 19.517], [8.146, 8.826, 18.262], [6.495, 6.238, 19.374], [6.611, 5.426, 23.176], [1.83, 5.537, 19.702], [4.863, 9.378, 23.54], [4.878, 2.954, 20.008], [4.863, 8.01, 22.07], [6.195, 5.402, 11.691], [3.107, 4.175, 21.59], [6.611, 6.893, 21.781], [10.115, 4.175, 21.593], [10.111, 5.424, 23.178], [3.109, 1.646, 21.784], [1.054, 9.083, 17.859], [4.858, 4.128, 23.54], [1.364, 9.374, 23.542], [4.478, 5.559, 18.983], [10.11, 6.894, 21.785], [1.761, 4.724, 12.788], [1.363, 4.127, 23.552], [1.36, 1.317, 23.602], [8.361, 1.321, 23.601], [9.737, 10.37, 18.605], [8.358, 6.572, 23.599], [6.618, 4.173, 21.592], [4.862, 1.319, 23.594], [4.011, 3.832, 14.923], [4.862, 2.76, 22.069], [6.619, 9.423, 21.586], [2.939, 0.372, 19.827], [1.361, 8.009, 22.067], [1.36, 6.571, 23.599], [8.362, 8.011, 22.068], [1.498, 2.46, 17.435], [8.4, 9.727, 16.223], [5.445, 10.06, 15.942], [6.336, 7.93, 14.591], [1.178, 7.953, 19.946], [10.111, 10.671, 23.173], [3.107, 7.184, 19.195], [10.27, 2.617, 18.519], [8.341, 1.993, 17.336], [3.113, 6.895, 21.785], [6.614, 10.674, 23.172], [10.113, 9.423, 21.586], [1.894, 7.238, 17.47], [6.21, 1.542, 19.344], [8.102, 7.821, 19.958], [1.36, 2.762, 22.076], [8.363, 2.764, 22.074], [3.11, 10.67, 23.171], [8.366, 4.129, 23.551], [4.792, 0.345, 19.91], [8.661, 5.146, 16.152], [3.11, 5.423, 23.176], [6.615, 1.645, 21.782], [1.222, 2.657, 15.538], [4.863, 6.571, 23.602], [8.365, 9.377, 23.543], [6.904, 0.83, 16.23], [3.11, 9.422, 21.585], [3.238, 3.47, 17.576], [5.777, 2.615, 13.159], [8.223, 1.91, 19.883], [1.501, 5.607, 15.102], [3.856, 6.156, 13.622], [9.213, 2.727, 12.661], [2.904, 1.28, 13.693], [7.022, 10.48, 18.27], [8.673, 4.09, 17.806], [6.925, 10.489, 13.99], [0.415, 8.935, 15.925], [0.055, 1.904, 10.743], [1.797, 0.577, 17.868], [5.519, 1.891, 17.476], [2.944, 9.174, 18.77], [2.375, 3.166, 14.0], [4.669, 5.3, 14.64], [2.147, 6.174, 13.737], [5.138, 3.738, 16.71], [1.465, 7.43, 13.192], [4.656, 6.7, 11.879]]}, "run_times": ["melt and quench of 2 cells with the learned potential PET-MAD, 64 runs (164 atoms): 2,167 to 7,486 s each on 4 vCPUs (AMD EPYC, Intel Xeon).", "r²SCAN relaxation, 128 runs (164 atoms): 135 to 988 s each on 16 vCPUs (AMD EPYC, Intel Xeon).", "HSE06 single point, 4 runs (164 atoms): 730 to 1,393 s each on 16 vCPUs (AMD EPYC, Intel Xeon)."]}